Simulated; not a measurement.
{"title": "On HfF₄(100), one Hf atom takes 1 NH₂ in exchange for the surface's halide", "sort": "ligand exchange", "process": "A model of a step in thermal atomic layer etching. Materials and reagents are varied systematically, so this pair needn't be a known or workable etch.", "surface": "HfF₄(100). The reacting atom is one of the top Hf atoms, chosen for its low coordination. It starts with 6 F as neighbours, of which 1 F is terminal.", "notation": "Each energy is that of its equation's right side less the left, so it's negative where energy is released. What isn't in square brackets is a gas.", "series": [{"series": "On fluorides and fluorinated surfaces, a metal atom takes 1 NH₂ in exchange for the surface's halide", "what_changes": "the surface", "here": "HfF₄(100)"}, {"series": "On HfF₄(100), one Hf atom takes 1 of an anionic ligand in exchange for the surface's halide", "what_changes": "the ligand", "here": "NH₂"}, {"series": "On HfF₄(100), one Hf atom takes one NH₂ after another", "what_changes": "their number", "here": 1}], "method": {"slab": "The slab was cut from the crystal, at r²SCAN+rVV10's lattice, as a stoichiometric and nonpolar one whose ending the learned potential PET-MAD chose. Both its sides were relaxed in r²SCAN+rVV10 before its lowest atoms were held. For this record DFT relaxed all but the 54 held atoms of the slab's 160 (Hf₃₂F₁₂₈), in a periodic cell of 12.51 by 12.51 Å at 104° (1.52 nm²) that is 32.5 Å high.", "dft": "Plane-wave PAW DFT in our DFT code, with a cutoff of 570 eV (around which the plane waves fade out), the Γ point alone, Gaussian smearing of 0.02 eV and a dipole correction. Each gas is one molecule in a box, at the same cutoff. Structures were converged on r²SCAN+rVV10's own forces, to 0.03 eV/Å unless a doubt says otherwise, by our optimiser, in which a learned potential only chooses the next point. Each energy is then a single point with a search for lower electronic states, magnetic ones included. The values in HSE06-D3(BJ), rev-vdW-DF2, RPBE and ωB97M-V are such single points on r²SCAN+rVV10's structures, and not those methods' own minima or saddles. RPBE has no dispersion term, so can put a state that dispersion binds, as it does a large adsorbed molecule, far too high. VASP 6.6.1 repeated r²SCAN+rVV10's single points, with its own PAW datasets and a cutoff of 600 eV.", "search": "Each changed surface was searched with the potential PET-MAD-S 1.6, learned from r²SCAN without spin, with D3(BJ) added, in 144 to 480 relaxations from random starts, short hot dynamics, ligands placed anew and hops of anions. Only forms in which every ligand is whole and bonded to the reacting atom, and no other metal atom has moved by over 1.6 Å, were counted. Those counts include a deeper search, from new starts and with more moves of anions, for the surface without its Hf atom and 4 F. The vacancy was also searched without the limit on moves, which gained 0.1 eV at most. Molecules' shapes and spins were searched with the learned potential OrbMol-v2. DFT relaxed the lowest one or few of each, and its own lowest is given. A lower form may exist.", "crystal": "The bulk crystal is HfF₄ in the space group C2/c, relaxed in r²SCAN+rVV10, with a 3×3×4 mesh of k-points."}, "known_errors": ["This sort missed our check against the temperatures at which chlorosilanes and TiCl₄ begin to etch fluoride powders, which tests only an order. Over 17 cases, the energy of an atom's whole removal from one flat face in r²SCAN+rVV10 put 28 of 38 like pairs (74%) in the measured order, where the mark was 75% and chance gives 50%. Those cases rest on seven slabs, and no other ligand or sort of surface was tested.", "A search with twice the effort and another seed led DFT to a form of one of the changed surfaces over 0.1 eV lower in 11 of 46 repeated cases (by up to 1.33 eV). Those repeats were made without any deeper search. On halides, slabs with 1.5 to 2.1 times the atoms changed 12 cases' energies by 0.076 eV on average (2.1% of their mean size), and by at most 0.22. VASP, on the same structures and where it found the same total moments, changed 26 cases' energies by 0.035 eV on average (1.3% of their mean size), and by at most 0.18. A finer k-mesh changed 24 cases' energies by 0.007 eV on average (0.2% of their mean size), and by at most 0.08.", "With two or more ligands on the atom, one search alone can miss a far lower form. ", "Molecules and crystals passed our check of the changes between like cases, against measured or tabulated enthalpies, which include the vibrations that these energies lack. r²SCAN+rVV10's mean errors, with their shares of the enthalpies' mean size, were 0.17 eV (5%) for 19 sublimations of halides, 0.10 eV (9%) for 13 gaseous dimers and adducts, 0.31 eV (33%) for 9 gas reactions that each exchange two to four F for Cl (half of it from InF₃ alone) and 0.33 eV (35%) for 4 reactions that form gaseous acetylacetonates. In the first two groups its values mostly lie above the enthalpies. On r²SCAN+rVV10's structures the four shares were 4, 8, 50 and 52% in HSE06-D3(BJ); 11, 10, 39 and 46% in rev-vdW-DF2; 43, 42, 41 and 53% in RPBE; 4, 5, 35 and 24% in ωB97M-V.", "Energies are electronic ones, extrapolated to no smearing, with no zero-point, thermal or entropy terms and no spin–orbit coupling. They hold for this slab and coverage, and the slab's size wasn't varied for this case.", "These are differences between minima. No barrier was calculated, nor any decomposition of the ligands, and each gas is the one written molecule, though some would condense or form larger ones."], "values": [{"quantity": "energy to take up the last ligand from its acid", "definition": "[the starting surface] + NH₃ → [the surface with 1 NH₂ on its Hf atom and 1 F fewer] + HF", "eV": {"r²SCAN+rVV10": 0.76, "HSE06-D3(BJ)": 0.65, "rev-vdW-DF2": 0.71, "RPBE": 0.85, "ωB97M-V": 0.7, "r²SCAN+rVV10 in VASP": 0.76}, "agreement": "The 4 methods with dispersion agree on the sign, and span 0.11 eV, or 14% of r²SCAN+rVV10's value. RPBE, without dispersion, has the same sign as r²SCAN+rVV10."}, {"quantity": "energy for the atom to leave with its ligands", "definition": "[the surface with 1 NH₂ on its Hf atom and 1 F fewer] → [the surface without its Hf atom and 4 F] + HfF₃(NH₂)", "eV": {"r²SCAN+rVV10": 4.07, "HSE06-D3(BJ)": 3.69, "rev-vdW-DF2": 3.13, "RPBE": 1.15, "ωB97M-V": 4.12, "r²SCAN+rVV10 in VASP": 4.17}, "agreement": "The 4 methods with dispersion agree on the sign, and span 0.99 eV, or 24% of r²SCAN+rVV10's value. RPBE, without dispersion, has the same sign as r²SCAN+rVV10."}, {"quantity": "energy for the atom to leave as its plain halide", "definition": "[the starting surface] → [the surface without its Hf atom and 4 F] + HfF₄", "eV": {"r²SCAN+rVV10": 3.65, "HSE06-D3(BJ)": 3.23, "rev-vdW-DF2": 2.69, "RPBE": 0.81, "ωB97M-V": 3.69, "r²SCAN+rVV10 in VASP": 3.75}, "agreement": "The 4 methods with dispersion agree on the sign, and span 1.00 eV, or 27% of r²SCAN+rVV10's value. RPBE, without dispersion, has the same sign as r²SCAN+rVV10."}, {"quantity": "energy of the whole removal from this site", "definition": "[the starting surface] + NH₃ → [the surface without its Hf atom and 4 F] + HfF₃(NH₂) + HF", "eV": {"r²SCAN+rVV10": 4.84, "HSE06-D3(BJ)": 4.34, "rev-vdW-DF2": 3.84, "RPBE": 1.99, "ωB97M-V": 4.82, "r²SCAN+rVV10 in VASP": 4.94}, "agreement": "The 4 methods with dispersion agree on the sign, and span 1.00 eV, or 21% of r²SCAN+rVV10's value. RPBE, without dispersion, has the same sign as r²SCAN+rVV10."}, {"quantity": "energy of the whole removal from the bulk crystal", "definition": "[one Hf atom's share of the bulk crystal] + NH₃ → HfF₃(NH₂) + HF", "eV": {"r²SCAN+rVV10": 3.92, "HSE06-D3(BJ)": 3.49, "rev-vdW-DF2": 3.12, "RPBE": 1.67, "ωB97M-V": 3.91}, "agreement": "The 4 methods with dispersion agree on the sign, and span 0.80 eV, or 20% of r²SCAN+rVV10's value. RPBE, without dispersion, has the same sign as r²SCAN+rVV10."}], "states": {"about": "All of these are r²SCAN+rVV10's, unless a key names another method. An atom's number is its place in the cell, and a bonded neighbour is any atom within about 1.3 times the sum of the covalent radii. A slab's gap and edges are those of the whole thin slab at its k-points, surface states and underside included, so they aren't the material's own. Where a molecule has no bound empty level, its LUMO is a state of its box. The dipole is the whole cell's, and is positive where its positive end is on top. Numbers differ from state to state. Positions are those of the reacting atom, its ligands and their bonded neighbours, or of the atoms around a vacancy, with the vacuum along +z.", "each": [{"state": "the starting surface", "formula": "Hf₃₂F₁₂₈", "bonded_neighbours_Å": {"Hf30": "F148 1.87, F128 2.01, F134 2.02, F117 2.02, F139 2.04, F109 2.11"}, "bonds_that_tie_it_to_the_surface_Å": {"Hf30": [2.01, 2.02, 2.02, 2.04, 2.11]}, "bader_charges_e": {"Hf30": 2.91}, "gap_eV": {"r²SCAN+rVV10": 6.05, "HSE06-D3(BJ)": 7.61}, "band_edges_from_the_vacuum_eV": {"r²SCAN+rVV10": {"highest_filled": -10.83, "lowest_empty": -4.78}, "HSE06-D3(BJ)": {"highest_filled": -11.99, "lowest_empty": -4.38}}, "dipole_e_Å": 0.0, "positions_Å": "Hf30 4.20 6.51 17.83; F109 5.38 6.00 16.17; F117 4.10 4.52 18.15; F128 5.95 7.34 18.35; F134 3.69 8.34 17.14; F139 2.76 6.08 16.46; F148 3.32 6.80 19.46"}, {"state": "the surface with 1 NH₂ on its Hf atom and 1 F fewer", "formula": "Hf₃₂NH₂F₁₂₇", "other_starts_relaxed_by_dft_lie_higher_by_eV": [0.1, 0.31, 0.37], "bonded_neighbours_Å": {"Hf30": "F147 1.88, F127 2.00, F138 2.03, F133 2.07, F109 2.11, N160 2.18"}, "bonds_that_tie_it_to_the_surface_Å": {"Hf30": [2.0, 2.03, 2.07, 2.11]}, "ligands'_bonds_to_metal_atoms_Å": ["NH₂: N160–Hf24 2.29, N160–Hf30 2.18"], "rise_from_its_starting_place_Å": 0.02, "bader_charges_e": {"Hf30": 2.86, "N160": -1.38, "sum over the ligands": -0.56}, "gap_eV": {"r²SCAN+rVV10": 5.17, "HSE06-D3(BJ)": 6.45}, "band_edges_from_the_vacuum_eV": {"r²SCAN+rVV10": {"highest_filled": -9.71, "lowest_empty": -4.53}, "HSE06-D3(BJ)": {"highest_filled": -10.57, "lowest_empty": -4.12}}, "dipole_e_Å": 0.2, "positions_Å": "Hf24 2.95 2.69 17.89; Hf30 4.20 6.51 17.85; F109 5.41 5.92 16.23; F127 5.93 7.39 18.37; F133 3.71 8.37 17.07; F138 2.80 6.03 16.46; F147 3.11 6.92 19.33; N160 4.23 4.46 18.60; H161 5.15 4.05 18.71; H162 3.87 4.56 19.56"}, {"state": "NH₃", "formula": "NH₃", "bonded_neighbours_Å": {"H1": "N2 1.01"}, "bader_charges_e": {"H1": 0.35, "N2": -1.05}}, {"state": "HF", "formula": "HF", "bonded_neighbours_Å": {"H1": "F2 0.92"}, "bader_charges_e": {"H1": 0.72, "F2": -0.72}}, {"state": "the surface without its Hf atom and 4 F", "formula": "Hf₃₁F₁₂₄", "other_starts_relaxed_by_dft_lie_higher_by_eV": [0.05, 0.13, 0.31], "bonded_neighbours_Å": {"F136": "Hf30 1.91", "F115": "Hf24 1.88", "Hf21": "F126 1.88, F138 1.89, F108 2.01, F109 2.11, F125 2.13, F112 2.14", "Hf24": "F115 1.88, F140 1.89, F141 2.03, F116 2.07, F121 2.11, F130 2.13", "Hf29": "F143 1.86, F129 2.03, F123 2.05, F128 2.06, F127 2.06, F137 2.08", "Hf22": "F52 2.02, F50 2.03, F112 2.04, F53 2.04, F45 2.08, F118 2.08, F111 2.09", "F126": "Hf21 1.88", "Hf25": "F139 1.88, F131 1.91, F122 2.13, F141 2.14, F117 2.15, F114 2.16, F108 2.20"}, "gap_eV": {"r²SCAN+rVV10": 5.8, "HSE06-D3(BJ)": 7.39}, "dipole_e_Å": -0.1, "positions_Å": "Hf21 -1.84 -3.47 17.81; Hf22 -2.16 -6.42 15.01; Hf24 2.93 2.53 17.92; Hf25 -0.41 0.39 17.89; Hf29 2.57 10.26 16.90; F115 2.97 4.06 19.01; F126 -1.27 -4.56 19.22; F136 2.88 6.15 16.21"}, {"state": "HfF₃(NH₂)", "formula": "HfNH₂F₃", "bonded_neighbours_Å": {"Hf1": "F2 1.89, F3 1.89, F4 1.90, N5 2.00"}, "bader_charges_e": {"Hf1": 2.7, "F2": -0.71, "F3": -0.71, "F4": -0.71, "N5": -1.36}, "homo_lumo_gap_eV": {"r²SCAN+rVV10": 5.88, "HSE06-D3(BJ)": 6.71}, "positions_Å": "Hf1 8.72 8.21 8.03; F2 9.47 9.16 9.48; F3 9.70 6.65 7.55; F4 8.66 9.35 6.51; N5 6.87 7.65 8.54; H6 6.35 6.87 8.15; H7 6.29 8.10 9.23"}, {"state": "HfF₄", "formula": "HfF₄", "bonded_neighbours_Å": {"Hf1": "F5 1.89, F2 1.89, F4 1.89, F3 1.89"}, "bader_charges_e": {"Hf1": 2.78, "F5": -0.69}}]}, "run_times": ["r²SCAN+rVV10 relaxation in our DFT code, with the learned potential PET-MAD choosing the steps, 13 runs (155 to 162 atoms): 59 to 618 s each on 16 vCPUs (AMD EPYC, Intel Xeon).", "r²SCAN+rVV10 single point in our DFT code, with a search for lower electronic states, 13 runs (155 to 162 atoms): 144 to 441 s each on 16 vCPUs (AMD EPYC, Intel Xeon).", "search for low forms with the learned potential PET-MAD and D3(BJ), 3 runs (155 to 162 atoms): 1,663 to 5,680 s each on 16 vCPUs (AMD EPYC, Intel Xeon).", "search for low forms with the learned potential PET-MAD and D3(BJ), 3 runs (155 to 160 atoms): 2,916 to 3,122 s each on 32 vCPUs (AMD EPYC).", "rev-vdW-DF2 single point in our DFT code, with a search for lower electronic states, 4 runs (155 to 162 atoms): 68 to 104 s each on 16 vCPUs (AMD EPYC).", "RPBE single point in our DFT code, with a search for lower electronic states, 4 runs (155 to 162 atoms): 55 to 87 s each on 16 vCPUs (AMD EPYC).", "HSE06-D3(BJ) single point in our DFT code, with a search for lower electronic states, 2 runs (155 to 160 atoms): 26 to 29 s each on one H200.", "ωB97M-V single point in our DFT code, with a search for lower electronic states, 2 runs (155 to 160 atoms): 72 to 75 s each on one H200.", "HSE06-D3(BJ) single point in our DFT code, with a search for lower electronic states, 2 runs (155 to 162 atoms): 26 to 27 s each on one H100.", "ωB97M-V single point in our DFT code, with a search for lower electronic states, 2 runs (155 to 162 atoms): 77 to 78 s each on one H100.", "search for a molecule's low forms with the learned potential OrbMol-v2, 4 runs (2 to 7 atoms): 16 to 24 s each on 8 vCPUs (AMD EPYC, Intel Xeon).", "r²SCAN+rVV10 relaxation of a molecule in our DFT code, with the learned potential OrbMol-v2 choosing the steps, 4 runs (2 to 7 atoms): 12 to 57 s each on 16 vCPUs (AMD EPYC, Intel Xeon).", "r²SCAN+rVV10 single point of a molecule in our DFT code, with a search for lower electronic states, 4 runs (2 to 7 atoms): 32 to 81 s each on 8 vCPUs (AMD EPYC, Intel Xeon).", "rev-vdW-DF2 single point of a molecule in our DFT code, with a search for lower electronic states, 4 runs (2 to 7 atoms): 18 to 50 s each on 8 vCPUs (AMD EPYC, Intel Xeon).", "RPBE single point of a molecule in our DFT code, with a search for lower electronic states, 4 runs (2 to 7 atoms): 9 to 29 s each on 8 vCPUs (AMD EPYC, Intel Xeon).", "HSE06-D3(BJ) single point of a molecule in our DFT code, with a search for lower electronic states, 2 runs (2 to 4 atoms): 19 to 54 s each on 8 vCPUs (AMD EPYC, Intel Xeon).", "ωB97M-V single point of a molecule in our DFT code, with a search for lower electronic states, 2 runs (2 to 4 atoms): 66 to 191 s each on 8 vCPUs (AMD EPYC, Intel Xeon).", "HSE06-D3(BJ) single point of a molecule in our DFT code, with a search for lower electronic states (7 atoms): 11 s on one H100.", "ωB97M-V single point of a molecule in our DFT code, with a search for lower electronic states, 2 runs (5 to 7 atoms): 17 to 24 s each on one H100.", "HSE06-D3(BJ) single point of a molecule in our DFT code, with a search for lower electronic states (5 atoms): 11 s on one H200.", "r²SCAN+rVV10 single point of the bulk crystal in our DFT code, with a search for lower electronic states (30 atoms): 32 s on 16 vCPUs (AMD EPYC).", "rev-vdW-DF2 single point of the bulk crystal in our DFT code, with a search for lower electronic states (30 atoms): 13 s on 16 vCPUs (AMD EPYC).", "RPBE single point of the bulk crystal in our DFT code, with a search for lower electronic states (30 atoms): 12 s on 16 vCPUs (AMD EPYC).", "HSE06-D3(BJ) single point of the bulk crystal in our DFT code, with a search for lower electronic states (30 atoms): 26 s on one H200.", "ωB97M-V single point of the bulk crystal in our DFT code, with a search for lower electronic states (30 atoms): 43 s on one H200."]}